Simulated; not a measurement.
{"title": "The residual resistivity of Nb3Al (A15) with Al on sites of Nb, 6.2 for each 100 of all its sites, which is 8% of its Nb sites", "composition, at.%": {"Al": 31.2, "Nb": 68.8}, "the perfect crystal": "Nb3Al (A15), Pm-3n (223)", "series": ["The residual resistivity of Nb3Al (A15) with Al on sites of Nb", "The residual resistivity of Nb3Al (A15) with defects, about 6 for each 100 of all the crystal's sites", "The residual resistivity of aluminides with Al on sites of the other element, about 6 for each 100 of all the crystal's sites"], "method": "The Kubo–Greenwood formula, summed by our own script on the levels and velocities of plane-wave PAW DFT in VASP 6.6.1, in r²SCAN, PBEsol and LDA, all on structures that PBEsol relaxed at 400 eV on 2×2×2 k-points. Each method has one self-consistent run on each cell, on 8 other inequivalent k-points, at 400 eV, with a Gaussian smearing of 0.1 eV and the PBE PAW datasets Al and Nb_pv. The runs have no spin, and no moments were tried. A periodic cell conducts perfectly by itself, so each one's conductivity, as a mean over directions, was summed with an added scattering rate η of 0.1 to 0.5 eV (a Lorentzian's half width), and fitted to 1/(ρ + aη) + cη. The result is the cells' mean ρ, and the extrapolation is our own. The atoms are at rest, so it leaves out phonons, as well as grain boundaries, surfaces, spin–orbit coupling and localisation beyond the cell.", "structures found by": "Three supercells of different shapes each had 48 Al and 144 Nb sites. In each, 12 random Nb atoms were replaced by Al. Each cell was shaken and relaxed on the learned potential PET-MAD, and PBEsol then relaxed its atoms and its cell. The disorder is frozen in, and wasn't annealed. We didn't calculate whether the crystal would hold so much, or would hold it in this form, so a real film may instead have other defects, clusters or a second phase.", "our tests": "We compared about 680 of our results with about 3 defects for each 100 sites, in PBEsol, with the dilute limit by another method and program, which they needn't match exactly. In hosts with ample carriers, about 530 defects with no spin gave a median of 0.99 times that limit, with four fifths between 0.78 and 1.22 times, and all between 0.3 and 2.5. Another 70 weak scatterers, whose limit is under 5 µΩ·cm, gave 0.8 to 2.3 times, and 34 that were run with spin 0.2 to 1.9. In semimetals and other hosts with few carriers, 46 gave 0.1 to 3.3 times. That leaves out the cases that we call unresolved and ten whose guests lay in another place, and no larger amount was compared. The functionals share these errors, so their spread is no bound on them.", "lab check": "This method narrowly passed its lab check on crystals. r²SCAN (or PBEsol, for three with moments) was off by a factor of 1.32 on average, where our limit for passing is 1.35, against the measured residual resistivities of 21 crystals with 2 to 26% of vacancies or solutes. It gave 0.6 to 1.3 times the measured value, but 3.5 times for one nitride whose perfect crystal is unstable. It put in the right order all ten pairs that differ only in amount, and whose measured values differ by over 20%. None had interstitials or exchanged atoms, and none was of NiAl, TiN, Ru, Mo, Rh or Ir.", "doubts": ["The perfect crystal should give zero, but gives 9.8 µΩ·cm in r²SCAN, 10 µΩ·cm in PBEsol and 11 µΩ·cm in LDA, as the fit can take low transitions between a crystal's own bands for scattering. This value may be too high by about as much.", "Some of these results are doubtful; see the notes after them."], "results": {"r²SCAN": {"the residual resistivity, in µΩ·cm": 76.4, "the same from each cell alone, µΩ·cm": [73.8, 75.5, 79.9], "the same from η of 0.2 to 0.6 eV, µΩ·cm": 78.5, "the same for the perfect crystal, which should give zero, µΩ·cm": 9.8, "states at the Fermi level, per eV and atom": 1.0, "the perfect crystal's states there": 1.6}, "PBEsol": {"the residual resistivity, in µΩ·cm": 74.3, "the same from each cell alone, µΩ·cm": [72.3, 73.8, 76.8], "the same from η of 0.2 to 0.6 eV, µΩ·cm": 76.4, "the same for the perfect crystal, which should give zero, µΩ·cm": 10.4, "states at the Fermi level, per eV and atom": 1.1, "the perfect crystal's states there": 1.7}, "LDA": {"the residual resistivity, in µΩ·cm": 73.7, "the same from each cell alone, µΩ·cm": [71.7, 73.4, 76.0], "the same from η of 0.2 to 0.6 eV, µΩ·cm": 75.8, "the same for the perfect crystal, which should give zero, µΩ·cm": 10.6, "states at the Fermi level, per eV and atom": 1.1, "the perfect crystal's states there": 1.7}}, "the methods' range, as % of their mean": 4, "the resistivity over the number of defects for each 100 of all the sites, µΩ·cm": {"r²SCAN": 12, "PBEsol": 12, "LDA": 12}, "the relaxed cells, in PBEsol": {"density, g/cm³": 7.01, "the perfect crystal's density, g/cm³": 7.37, "swelling over the perfect crystal with as many sites, % by volume (unsure by 0.5 points or more)": -0.5, "the largest principal strain of any cell against the perfect crystal, at equal volumes, % (unsure by up to 2 points)": 0.5, "rms move of the atoms from their sites, Å": 0.05, "shortest and typical distance from an atom of the first element to the nearest of the second, Å": {"Al–Al": [2.54, 2.91], "Al–Nb": [2.6, 2.84], "Nb–Nb": [2.5, 2.55]}}, "the first cell": {"vectors, Å": [[-0.022, -10.332, -10.336], [0.058, -10.308, 10.311], [-15.438, 0.027, -0.06]], "atoms, Å": [["Al", -10.28, -15.48, -0.04], ["Al", -7.7, -12.91, 2.57], ["Al", -7.7, -11.6, -0.03], ["Al", -10.29, -10.38, -5.21], ["Al", -7.65, -7.71, -2.54], ["Al", -10.12, -7.74, -3.86], ["Al", -10.28, -10.26, -0.02], ["Al", -7.7, -7.69, 2.53], ["Al", -10.24, -10.24, 5.12], ["Al", -7.71, -18.07, -2.58], ["Al", -10.24, -15.41, 5.1], ["Al", -7.74, -2.58, -2.62], ["Al", -10.24, -5.13, -0.02], ["Al", -7.72, -2.54, 2.53], ["Al", -10.29, -15.47, -5.2], ["Al", -7.72, -12.92, -2.66], ["Al", -10.32, 0.01, -0.04], ["Al", -7.81, -7.74, -7.76], ["Al", -5.13, -15.48, -0.04], ["Al", -2.49, -12.92, 2.53], ["Al", -5.14, -10.31, -5.23], ["Al", -2.46, -7.74, -2.59], ["Al", -5.13, -7.75, -3.89], ["Al", -5.12, -10.3, -0.05], ["Al", -2.48, -7.73, 2.52], ["Al", -3.81, -10.39, 2.48], ["Al", -5.19, -7.64, 3.87], ["Al", -5.14, -10.35, 5.15], ["Al", -2.55, -7.72, 7.7], ["Al", -5.12, -7.72, 6.42], ["Al", -5.09, -15.45, 5.06], ["Al", -2.52, -12.88, 7.69], ["Al", -5.11, -5.16, -0.03], ["Al", -2.56, -2.56, 2.55], ["Al", -5.14, -15.4, -5.19], ["Al", -2.57, -12.89, -2.62], ["Al", -5.16, -0.01, -0.01], ["Al", -2.62, -18.06, 2.53], ["Al", 0.0, -15.4, -0.02], ["Al", -12.82, -12.92, 2.48], ["Al", -0.01, -10.39, -5.15], ["Al", -12.76, -7.74, -2.52], ["Al", -12.87, -6.48, -5.23], ["Al", -12.86, -9.02, -5.21], ["Al", -15.39, -10.29, -0.07], ["Al", -12.81, -7.69, 2.56], ["Al", 0.02, -10.27, 5.13], ["Al", -12.83, -7.68, 7.63], ["Al", 0.01, -18.07, -1.32], ["Al", 0.04, -15.43, 5.16], ["Al", -12.88, -2.59, -2.61], ["Al", -12.83, -11.57, 5.1], ["Al", -15.41, -5.16, -0.09], ["Al", -12.89, -12.89, -7.8], ["Al", 0.01, -5.15, 5.14], ["Al", -12.86, -12.89, -2.64], ["Al", -0.03, -0.08, -0.02], ["Al", -12.85, -18.05, 2.44], ["Al", 0.02, -18.06, 1.25], ["Al", -0.21, -7.75, -6.5], ["Nb", -9.01, -15.47, 2.52], ["Nb", -6.42, -15.46, 2.56], ["Nb", -10.27, -12.92, 1.24], ["Nb", -10.29, -12.86, 3.83], ["Nb", -7.7, -14.24, -0.05], ["Nb", -8.98, -10.26, -2.62], ["Nb", -6.44, -10.3, -2.59], ["Nb", -10.21, -7.71, -1.26], ["Nb", -7.75, -6.45, -5.24], ["Nb", -7.74, -9.01, -5.17], ["Nb", -8.96, -10.27, 2.55], ["Nb", -6.43, -10.25, 2.57], ["Nb", -10.27, -7.71, 1.26], ["Nb", -10.23, -7.71, 3.85], ["Nb", -7.67, -6.45, -0.01], ["Nb", -7.67, -8.96, -0.01], ["Nb", -8.95, -10.29, 7.66], ["Nb", -6.38, -10.32, 7.74], ["Nb", -10.23, -7.7, 6.42], ["Nb", -10.33, -18.06, -1.35], ["Nb", -7.7, -6.42, 5.18], ["Nb", -7.65, -9.01, 5.06], ["Nb", -9.0, -5.17, -2.65], ["Nb", -6.41, -5.13, -2.58], ["Nb", -10.27, -12.86, 6.37], ["Nb", -10.31, -2.6, -1.36], ["Nb", -7.69, -11.57, 5.14], ["Nb", -7.66, -14.19, 5.12], ["Nb", -8.97, -5.14, 2.57], ["Nb", -6.4, -5.09, 2.57], ["Nb", -10.31, -2.54, 1.25], ["Nb", -10.3, -12.92, -6.5], ["Nb", -7.74, -1.27, -0.06], ["Nb", -7.68, -3.85, -0.05], ["Nb", -8.96, -15.5, -2.64], ["Nb", -6.41, -15.48, -2.59], ["Nb", -10.29, -12.92, -3.91], ["Nb", -10.28, -12.85, -1.33], ["Nb", -7.7, -11.58, -5.24], ["Nb", -7.71, -14.18, -5.23], ["Nb", -9.07, -10.33, -7.78], ["Nb", -6.47, -10.29, -7.73], ["Nb", -10.3, -18.05, 1.26], ["Nb", -10.39, -7.75, -6.48], ["Nb", -7.71, -16.77, -0.03], ["Nb", -7.7, -19.34, -0.03], ["Nb", -3.81, -15.48, 2.48], ["Nb", -1.24, -15.48, 2.61], ["Nb", -5.14, -12.91, 1.24], ["Nb", -5.12, -12.87, 3.8], ["Nb", -2.53, -11.59, -0.06], ["Nb", -2.57, -14.18, -0.03], ["Nb", -3.87, -10.29, -2.65], ["Nb", -1.25, -10.34, -2.56], ["Nb", -5.07, -7.73, -1.26], ["Nb", -2.58, -6.46, -5.19], ["Nb", -2.56, -9.02, -5.17], ["Nb", -1.19, -10.33, 2.57], ["Nb", -5.12, -7.78, 1.25], ["Nb", -2.56, -6.47, -0.03], ["Nb", -2.52, -9.04, -0.01], ["Nb", -3.83, -10.31, 7.69], ["Nb", -1.24, -10.28, 7.7], ["Nb", -5.08, -18.07, -1.27], ["Nb", -2.55, -6.46, 5.1], ["Nb", -2.55, -9.03, 5.12], ["Nb", -3.85, -5.18, -2.67], ["Nb", -1.26, -5.12, -2.57], ["Nb", -5.12, -12.93, 6.37], ["Nb", -5.14, -2.57, -1.35], ["Nb", -2.55, -11.56, 5.1], ["Nb", -2.51, -14.18, 5.11], ["Nb", -3.85, -5.19, 2.54], ["Nb", -1.29, -5.11, 2.58], ["Nb", -5.14, -2.6, 1.27], ["Nb", -5.16, -12.87, -6.49], ["Nb", -2.58, -1.27, -0.04], ["Nb", -2.56, -3.88, -0.03], ["Nb", -3.85, -15.47, -2.63], ["Nb", -1.28, -15.49, -2.59], ["Nb", -5.15, -12.85, -3.91], ["Nb", -5.16, -12.89, -1.32], ["Nb", -2.59, -11.57, -5.21], ["Nb", -2.57, -14.19, -5.18], ["Nb", -3.86, -10.34, -7.83], ["Nb", -1.3, -10.29, -7.71], ["Nb", -5.15, -18.06, 1.25], ["Nb", -5.21, -7.73, -6.54], ["Nb", -2.57, -16.77, -0.04], ["Nb", -2.57, -19.35, -0.04], ["Nb", -14.14, -15.47, 2.47], ["Nb", -11.61, -15.53, 2.6], ["Nb", -15.37, -12.86, 1.24], ["Nb", -15.38, -12.88, 3.8], ["Nb", -12.83, -11.58, -0.11], ["Nb", -12.83, -14.19, -0.06], ["Nb", -14.08, -10.24, -2.7], ["Nb", -11.53, -10.33, -2.57], ["Nb", -15.29, -7.73, -3.93], ["Nb", -15.37, -7.73, -1.39], ["Nb", -14.09, -10.28, 2.51], ["Nb", -11.54, -10.28, 2.54], ["Nb", -15.37, -7.72, 1.22], ["Nb", 0.03, -7.72, 3.86], ["Nb", -12.8, -6.43, 0.0], ["Nb", -12.84, -8.99, 0.04], ["Nb", -14.12, -10.26, 7.65], ["Nb", -11.57, -10.26, 7.71], ["Nb", -0.01, -7.72, 6.37], ["Nb", -12.85, -6.41, 5.1], ["Nb", -12.84, -8.94, 5.11], ["Nb", -14.08, -5.23, -2.75], ["Nb", -11.55, -5.13, -2.58], ["Nb", -15.37, -12.82, 6.35], ["Nb", -15.43, -2.62, -1.38], ["Nb", -12.82, -14.19, 5.1], ["Nb", -14.14, -5.15, 2.48], ["Nb", -11.55, -5.08, 2.54], ["Nb", -15.42, -2.57, 1.22], ["Nb", -0.02, -12.89, -6.46], ["Nb", -12.89, -1.26, -0.01], ["Nb", -12.85, -3.86, -0.05], ["Nb", -14.17, -15.46, -2.66], ["Nb", -11.58, -15.45, -2.6], ["Nb", -15.43, -12.92, -3.95], ["Nb", 0.01, -12.84, -1.31], ["Nb", -12.87, -11.63, -5.23], ["Nb", -12.86, -14.17, -5.21], ["Nb", -14.19, -10.34, -7.87], ["Nb", -11.66, -10.25, -7.74], ["Nb", -12.87, -16.76, -0.09], ["Nb", -12.86, -19.32, -0.14]]}, "notes_on_the_results": {"doubts": ["In our other runs this crystal has imaginary harmonic phonons in PBEsol, though those hadn't converged with their meshes, and the perfect supercell's atoms moved little here. "]}, "run_times": ["relaxations with the learned potential PET-MAD, and not DFT, 4 runs (192 atoms): 19 to 37 s each on 4 vCPUs (AMD EPYC, Intel Xeon).", "PBEsol relaxation, in VASP, 4 runs (192 atoms): 1,041 to 6,225 s each on 32 vCPUs (AMD EPYC, Intel Xeon).", "r²SCAN single point with optical matrix elements, in VASP, 6 runs (192 atoms): 4,177 to 6,691 s each on 32 vCPUs (AMD EPYC, Intel Xeon).", "PBEsol single point with optical matrix elements, in VASP, 6 runs (192 atoms): 2,326 to 4,728 s each on 32 vCPUs (AMD EPYC, Intel Xeon).", "LDA single point with optical matrix elements, in VASP, 6 runs (192 atoms): 2,219 to 3,337 s each on 32 vCPUs (AMD EPYC, Intel Xeon)."]}